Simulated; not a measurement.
{"formula": "K3TlF6", "space_group": "P2_1/c", "property": "relaxed structure and formation energy", "method": {"name": "r²SCAN", "program": "our DFT code", "known_error": "On oxides and halides in our tests, it missed measured formation enthalpies by 0.07 eV per atom and volumes by 1% on average. Its competing phases and elements may have used any of our builds. Put on one zero, their energies agreed within 0.13 meV per atom in nine of ten, but about one magnetic run in fifty ended in another state."}, "notes": ["A learned potential took the relaxation's first steps, and DFT finished it. No distortion of lower symmetry was looked for, except any that an order of spins or orbitals brings, so the crystal may be unstable against one.", "The values with spin–orbit coupling rest on a further run, with no atom moved. All the others leave it out. In our tests on six compounds, our DFT code and VASP differed by 0.01 eV per atom on average in the coupling's effect on the formation energy.", "The hull is built from a list of measured and predicted phases of these elements, in the same method. Most of those were relaxed by a learned potential and then loosely by DFT, which in a few left the potential's cell as it was.", "Without spin–orbit coupling, which lowers free atoms of Tl, Pb, Bi and Po, the cohesive energy is too high.", "A label such as K1 counts that element's sites, in the structure's order.", "The formation energy is relative to bcc K, hcp Tl and F₂ molecules.", "The gap of a halide in r²SCAN is typically 25 to 35% too narrow, by our tests."], "caution": "Some of these results are doubtful; see the notes after them.", "values": {"formation_energy_eV_per_atom": -2.662, "energy_above_hull_meV_per_atom": 0, "cohesive_energy_eV_per_atom": 3.65, "band_gap_eV": 4.51, "gap_is_direct": false, "least_direct_gap_eV": 4.61, "density_g_per_cm3": 3.95, "volume_Å3_per_atom": 18.31, "magnetic_order": "none", "formation_energy_with_spin_orbit_eV_per_atom": -2.65, "band_gap_with_spin_orbit_eV": 4.49, "least_direct_gap_with_spin_orbit_eV": 4.59, "dimensions_of_bonding": 3, "is_polar": false, "nearest_neighbours_Å": {"Tl–F": 2.17, "K–F": 2.55}, "neighbours": {"K1": "6 F (2 at 2.55, 2 at 2.60 and 2 at 2.62 Å) [KF₆ octahedron, angles 83 to 97°]", "K2": "8 F at 2.63 to 3.39 Å [1 more F at 3.84 Å]", "Tl": "6 F (4 at 2.17 and 2 at 2.18 Å) [TlF₆ octahedron]", "F1": "1 Tl at 2.17 Å and 4 K at 2.55 to 3.12 Å", "F2": "1 Tl at 2.18 Å and 4 K (3 at 2.62 to 2.83 and 1 at 3.39 Å)", "F3": "1 Tl at 2.17 Å and 3 K (1 at 2.60, 1 at 2.63 and 1 at 2.67 Å)"}, "shortest_distances_of_other_pairs_Å": {"K–K": 3.63, "K–Tl": 3.69}, "lowest_mixture_of_other_formulas": [{"formula": "K2TlF5", "space_group": "Pnma", "share_of_atoms": 0.8, "formation_energy_eV_per_atom": -2.596, "structure_is_from": "Alexandria"}, {"formula": "KF", "space_group": "Fm-3m", "share_of_atoms": 0.2, "formation_energy_eV_per_atom": -2.929, "structure_is_from": "the Materials Project"}], "energy_above_that_mixture_meV_per_atom": 0}, "measured": ["Measured on K3TlF6 (Fd-3): volume 17.80 Å³/atom (diffraction)."], "structure": {"cell": {"a": 6.263, "b": 6.569, "c": 10.789, "beta": 124.39}, "sites": [["K", "2a", 0, 0, 0], ["K", "4e", 0.2239, 0.0588, 0.7447], ["Tl", "2d", 0.5, 0, 0.5], ["F", "4e", 0.1686, 0.1799, 0.448], ["F", "4e", 0.2523, 0.7306, 0.4252], ["F", "4e", 0.3945, 0.0608, 0.274]], "relaxed_in": "r²SCAN", "before_relaxation": {"source": "a calculated one from the Open Quantum Materials Database", "space_group": "P2_1/c", "cell": {"a": 6.137, "b": 6.453, "c": 10.525, "beta": 124.45}, "sites": [["K", "2a", 0, 0, 0], ["K", "4e", 0.2255, 0.0606, 0.7461], ["Tl", "2d", 0.5, 0, 0.5], ["F", "4e", 0.1591, 0.1813, 0.4459], ["F", "4e", 0.2512, 0.7236, 0.4249], ["F", "4e", 0.3962, 0.0633, 0.2689]]}}, "notes_on_the_results": {"notes": ["Another structure of this formula, one from the Materials Project in space group Fd-3, lies 23 meV per atom above the crystal.", "Not all of this formula's structures in our list were calculated, and another may lie nearer to the crystal in energy than the one that is 23 meV per atom higher.", "The relaxed crystal is itself among the listed phases, one from OQMD.", "No moments survive from a start with parallel spins.", "The band gap is indirect, from the zone-boundary point k = (0.5, 0, 0) to Γ. The least direct gap lies at Γ. Here k is in the reciprocal axes of the conventional cell."]}, "run_times": {"relaxation_and_ground_state": ["The learned potential PET-MAD, first guess at the structure, which DFT may not use (20 atoms): 9 s on 4 vCPUs (Intel Xeon).", "Our DFT code, r²SCAN single point, 2 runs (20 atoms, 24 k-points): 18 s and 42 s (spin-polarised) on 4 vCPUs (Intel Xeon).", "Our DFT code, r²SCAN single point (20 atoms, 96 k-points): 14 s on 16 vCPUs (Intel Xeon).", "Our DFT code, r²SCAN relaxation (20 atoms, 24 k-points, 4 steps): 12 s on 16 vCPUs (Intel Xeon).", "Our DFT code, r²SCAN single point with band energies, 2 runs (20 atoms, 24 k-points): 10 s (bands at 34 k-points) and 17 s (bands at 85 k-points) on 16 vCPUs.", "Our DFT code, r²SCAN+SOC single point with band energies (20 atoms, 24 k-points, bands at 13 k-points): 17 s on 16 vCPUs (Intel Xeon).", "Together these used 23 vCPU-minutes."]}}